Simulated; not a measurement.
{"formula": "C8H7EuO9S", "space_group": "P-1", "property": "band gap", "method": {"name": "HSE06, without phonons or spin–orbit coupling", "program": "dft", "known_error": "We have no test on trivalent europium, whose empty 4f level may set the gap, and in our tests on three chalcogenides of divalent europium, whose gaps start from 4f levels, HSE06 was 1 to 1.5 eV narrower than the measured gap."}, "notes": ["HSE06 with spin–orbit coupling isn't set up here for magnets.", "Spin–orbit coupling, which is left out, splits a partly filled f shell, and may change this gap markedly.", "Coordinates of k are in the reciprocal axes of the conventional cell.", "The remaining notes are on the crystal's structure and ground state.", "r²SCAN puts Eu's filled 4f levels too high, which narrows the gap of a compound of divalent Eu or closes it, and its volume can be 5% too small. It also binds trivalent Eu too weakly, by about 0.6 eV for each Eu atom beyond its usual error, in our test against measurement.", "r²SCAN+rVV10 can choose the wrong magnetic order, or give one to a crystal that really has none."], "caution": "The crystal's structure or ground state is in some doubt; see the notes after the results.", "values": {"band_gap_eV": 2.68, "gap_type": "direct", "valence_top_at": "zone-boundary point k = (0.5, 0, −0.5)", "conduction_bottom_at": "zone-boundary point k = (0.5, 0, −0.5)", "least_direct_gap_eV": 2.68, "band_gap_with_spin_orbit_eV": null}, "structure": {"cell": {"a": 6.029, "b": 9.377, "c": 10.549, "alpha": 98.93, "beta": 95.7, "gamma": 108.76}, "sites": [["Eu", "2i", 0.1623, 0.1683, 0.3947], ["H", "2i", -0.0136, 0.65, 0.3904], ["H", "2i", 0.1265, 0.4736, 0.3867], ["H", "2i", 0.1658, 0.8646, 0.9778], ["H", "2i", 0.195, 0.8101, 0.4268], ["H", "2i", 0.2043, 0.3227, 0.8548], ["H", "2i", 0.3481, 0.3778, 0.0911], ["H", "2i", 0.3971, 0.521, 0.4053], ["C", "2i", 0.2846, 0.9489, 0.2342], ["C", "2i", 0.3018, 0.8218, 0.0137], ["C", "2i", 0.3414, 0.2812, 0.8916], ["C", "2i", 0.3476, 0.1726, 0.6629], ["C", "2i", 0.3857, 0.8553, 0.1466], ["C", "2i", 0.3959, 0.7366, 0.9298], ["C", "2i", 0.4234, 0.3136, 0.0241], ["C", "2i", 0.4367, 0.1974, 0.8053], ["O", "2i", 0.0717, 0.7369, 0.4607], ["O", "2i", 0.1233, 0.5268, 0.7355], ["O", "2i", 0.148, 0.7928, 0.745], ["O", "2i", 0.1422, 0.0076, 0.1873], ["O", "2i", 0.1747, 0.0548, 0.6059], ["O", "2i", 0.2569, 0.4454, 0.4235], ["O", "2i", 0.3465, 0.9709, 0.3568], ["O", "2i", 0.4371, 0.278, 0.6033], ["O", "2i", 0.4804, 0.7112, 0.6925], ["S", "2i", 0.2787, 0.6881, 0.7624]], "relaxed_in": "r²SCAN+rVV10", "starting_structure": "a measured one from the Crystallography Open Database"}, "ground_state": {"method": "r²SCAN+rVV10", "program": "dft", "energy_above_hull_meV_per_atom": 137, "band_gap_eV": 0.62, "magnetic_order": "ferromagnetic", "kind_of_order_is_decided_in_this_method": false}, "notes_on_the_results": {"notes": ["Both edges belong to the majority spin.", "The conduction bands are as low at the zone-boundary point k = (0.5, 0, 0), to within 0.01 eV.", "The remaining notes are on the crystal's structure and ground state.", "Its Eu has a moment of about 6 μB, which marks it as trivalent, or nearly so. The real trivalent ion has no moment in its ground state, since its orbital moment, which is left out here, cancels its spin. r²SCAN+rVV10 also puts its one empty majority-spin 4f level at or just above the Fermi level, which closes any real gap or makes it far too narrow.", "The magnetic order is undecided, since the lowest states are too close to rank with confidence.", "The gap depends on the order: in r²SCAN+rVV10 and on the same k-points, another state, with opposed spins and no net moment, has a gap that is 0.06 eV wider."]}, "run_times": {"this_property": ["HSE06 single point with band energies (52 atoms, 18 k-points, bands at 8 k-points, spin-polarised): 2.1 min on 32 vCPUs (AMD EPYC)."]}}